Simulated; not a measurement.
{"formula": "(N2H5)2(C6O4Cl2)", "space_group": "P2_1/c", "property": "effective masses", "method": {"name": "r²SCAN+rVV10 without spin–orbit coupling or phonons, as the bare bands' conductivity masses, averaged over each edge's carriers at 300 K", "program": "The DFT code and BoltzTraP2 26.3.1"}, "notes": ["A carrier's mass is the harmonic mean over directions.", "The distance to the next band is the least at one k-point, among the states within 0.1 eV of the edge.", "Values are capped at 50 mₑ. A heavier mass is only rough, and the interpolation's noise can make it far too light.", "Coordinates of k are in the reciprocal axes of the conventional cell."], "caution": "The crystal's structure or ground state is in some doubt; see the notes after the results.", "structure": {"cell": {"a": 7.656, "b": 4.839, "c": 13.053, "beta": 100.64}, "sites": [["C", "4e", 0.0236, 0.2159, 0.0771], ["C", "4e", 0.1396, 0.5764, 0.4442], ["C", "4e", 0.1633, 0.16, 0.0248], ["H", "4e", 0.2821, 0.222, 0.2706], ["H", "4e", 0.3301, 0.5626, 0.8388], ["H", "4e", 0.3895, 0.5889, 0.1009], ["H", "4e", 0.4315, 0.6228, 0.6803], ["H", "4e", 0.4611, 0.1675, 0.9214], ["O", "4e", 0.2712, 0.6273, 0.4037], ["O", "4e", 0.3089, 0.216, 0.5373], ["N", "4e", 0.381, 0.0824, 0.2946], ["N", "4e", 0.484, 0.7321, 0.1351], ["Cl", "4e", 0.0493, 0.0162, 0.6678]], "relaxed_in": "r²SCAN+rVV10", "starting_structure": "a measured one from the Crystallography Open Database"}, "values": {"electron_mass_mₑ": 9.8, "electron_masses_by_direction_mₑ": {"along a": 4.3, "along b": 14, "normal to the ab plane": "over 50"}, "electron_density_of_states_mass_mₑ": 12, "effective_density_of_conduction_states_at_300_K_per_cm3": 9.8e+20, "conduction_bottom_at": "near k = (0.01, 0.47, 0.1)", "distance_to_the_next_conduction_band_eV": 0.0, "hole_mass_mₑ": 8.3, "hole_masses_by_direction_mₑ": {"along b": 3.3, "at 6° from a": 23, "at 6° from the normal to the ab plane": "over 50"}, "hole_density_of_states_mass_mₑ": 11, "effective_density_of_valence_states_at_300_K_per_cm3": 9.6e+20, "valence_top_at": "zone-boundary point k = (0, 0.5, 0.5)", "distance_to_the_next_valence_band_eV": 0.0}, "ground_state": {"method": "r²SCAN+rVV10", "program": "dft", "energy_above_hull_meV_per_atom": 303, "magnetic_order": "none"}, "notes_on_the_results": {"notes": ["Electrons, whose edge lies at a point near k = (0.01, 0.47, 0.1): 4.34 mₑ along a, 13.9 along b and 290 normal to the ab plane, with a harmonic mean of 9.81. Their density-of-states mass, with all bands and valleys, is 11.5 mₑ. At the edge's own wavevector, the next band lies 0.01 eV higher. Among the states within 0.1 eV of the edge, that vertical distance falls to zero.", "The valence band comes within 0.02 eV of its top at a point near k = (0.01, 0.47, 0.1) too.", "Holes, whose edge lies at the zone-boundary point k = (0, 0.5, 0.5): 3.28 mₑ along b, 23.2 at 6° from a and 70 at 6° from the normal to the ab plane, with a harmonic mean of 8.29. Their band comes within 0.02 eV of that edge at a point near k = (0.01, 0.47, 0.1), where the gap counts as direct. Their density-of-states mass, with all bands and valleys, is 11.4 mₑ. Two bands meet at the edge, to within 5 meV.", "The remaining notes are on the crystal's structure and ground state.", "In our tests on crystals of molecules, so narrow a gap in r²SCAN+rVV10 was typically 25 to 40% narrower than HSE06's, which may itself be too narrow."], "on_the_method": {"known_error": "We have no test on crystals of molecules or on bands as narrow as its electrons' and holes', whose masses depend strongly on the functional, and whose real carriers often hop as small polarons."}}, "run_times": {"this_property": ["r²SCAN+rVV10 single point with band energies, 5 runs (52 atoms, 24 k-points): from 6 s (bands at 2 k-points) to 34 s (bands at 320 k-points) on 16 vCPUs, summing to 2.1 min.", "BoltzTraP2, band interpolation and Boltzmann transport (52 atoms, 4 bands, 226 irreducible k-points): 2 s on 4 vCPUs (Intel Xeon).", "Together these used 33 vCPU-minutes."]}}